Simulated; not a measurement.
{"step": "HCOOH* → CHOH* + O*", "covered_by": "CO*, 6 in the cell, or 6.0 a nm²", "face": "Rh(111)", "about": "Part of a network of reactions for the thermal atomic layer deposition of Rh on itself. The slab was cut from the crystal at rev-vdW-DF2's lattice (a = 3.811 Å), and is 6.6 Å thick, with its lowest 50% of atoms held. In rev-vdW-DF2's tests of this slab with Cl, CO and an adatom, a finer k-mesh than the energies' moved an energy of adsorption by up to 0.01 eV (0.6%), a wider cell (where the site was the same) by 0.04 eV (2.1%), and more held layers by 0.06 eV (3.0%), where the percentages are of those energies' mean size. The clean slab has no moment in rev-vdW-DF2, but r²SCAN+rVV10 has a magnetic state that is 3 meV an atom lower, which isn't used.", "method": "Plane-wave PAW DFT in our DFT code. rev-vdW-DF2 made the structures and vibrations, from starts that learned potentials proposed, and r²SCAN+rVV10, optB88-vdW and RPBE are single points on those structures. optB88-vdW is close kin to rev-vdW-DF2, so their agreement shows little. RPBE has no dispersion, so it binds large fragments too weakly, to the slab and to each other. A star marks what is adsorbed. Energies are electronic, with no zero-point energy unless they say so. PET-MAD ran with D3 dispersion. The slab is Rh64, with its lowest 32 atoms held, in a cell of 1.01 nm² by 25 Å, with a dipole correction. Its k-mesh is 2×2 shifted for structures and 3×3 shifted for energies, which are extrapolated from a Gaussian smearing of 0.2 eV. Each energy had a search for lower electronic states. rev-vdW-DF2's also tested for a magnet, and the other methods have spin only where it found one. In a bond or a structure the slab's atoms are marked (s) and the layer's (l), and z is from the slab's highest atom under the layer alone. Atoms count as bonded within 1.22 times the sum of their covalent radii plus 0.1 Å, and hollows of different stacking aren't told apart. Wavenumbers are with the slab held still, so by the reduced mass the stretch of a bond to one of its atoms is too low, by up to about half where that atom is much the lighter. The layer is held still too, so the stretch of a heavy atom's bond to one of its light atoms can be several times too low. The layer's copies are spectators, and whatever the equation names is added to them. Every structure has that same count, which stay whole on the slab but are arranged anew, and its energy is taken against the layer alone, as its own search arranged it, which needn't be the lowest way. What is added can squeeze the spectators into the rest of a small cell, which can cost more than on a wide face at this coverage. Only a metal atom that is added, bare or in a complex, may bond to spectators, and not if one of its ligands is their like. Any other bond to one counts as another species, and so as another step. Whether such a layer would form, or last at a process's temperature, isn't tested here. Each reactant and product is at its lowest found, in a cell of its own with the whole layer.", "the_layer_alone_in_rev-vdW-DF2": {"copies_by_their_bonds": {"C to 3 Rh": 6}}, "search": "The learned potential PET-MAD began 18 scans and 40 guesses with the bonds half made, tried tops in 64 further arrangements of the spectators, and refined the lowest. DFT tried 3 of its lowest paths, and a lower one may exist. Moves between sites, of the spectators too, are taken to be faster than the step.", "known_errors": ["Against 15 barriers of small molecules on Ru, Rh, Ir and NiAl, derived from measurements (three are those of functionals that match molecular beams, one of them RPBE), the mean absolute error was 0.41 eV (46% of the mean size) in rev-vdW-DF2, 0.50 (55%) in r²SCAN+rVV10, 0.35 (39%) in optB88-vdW and 0.16 (18%) in RPBE. On average rev-vdW-DF2 put the 7 from the gas 0.56 eV (77%) too low, the 5 splittings on the surface 0.29 eV (31%) too low and the 3 recombinations 0.28 eV (22%) too high. In rev-vdW-DF2, 29 differences between them of over 0.2 eV (0.87 on average) were 58% off, and 86% had the right sign. So rev-vdW-DF2 missed our pass mark (0.2 eV and 25%, with differences under 50% off and 85% right in sign). RPBE met it. Trends between faces are barely tested. No measured case had a halogen, a precursor or a large ligand, or was on Mo or a silicide.", "That check is of clean faces. Among spectators only two values were checked, water's binding among O on Ru and CO's barrier to burning among O on Rh (with 0.44 of a layer, against the measured 0.5), and the mean absolute error was 0.18 eV (20% of the mean size) in rev-vdW-DF2, 0.33 (37%) in r²SCAN+rVV10, 0.18 (21%) in optB88-vdW and 0.27 (30%) in RPBE. These are too few for a pass.", "A lower arrangement may exist. A fragment that is no step's reactant has seldom had such a start.", "Of 161 random states and tops on covered faces, a search twice as long from another seed found one lower by over 0.1 eV for 29 (18%), by 1.12 eV at most, and only a higher one for 25. It found one for 1 of the 2 that had none.", "In 14 random cases with no spin in the narrower cells, VASP's r²SCAN+rVV10 gave the saddles' heights over their two ends within 0.008 eV of this program's on average (1.0% of their mean size), and 0.04 eV at worst."], "outcome": "The top is a saddle that was converged on DFT's forces, with a negative curvature along its mode. DFT relaxations from its two sides gave the structures before and after it. Those could stop at 0.05 eV/Å, so either may be a shelf and no true minimum.", "top_above_the_reactants_eV": {"covered": {"rev-vdW-DF2": 1.33, "r²SCAN+rVV10": 1.35, "optB88-vdW": 1.34, "RPBE": 1.61, "range": "0.28 eV, 20% of their mean size (0.02 eV without RPBE)"}}, "top_above_the_free_molecule_eV": {"covered": {"rev-vdW-DF2": 0.33, "r²SCAN+rVV10": 0.13, "optB88-vdW": 0.28, "RPBE": 1.4, "range": "1.27 eV, 237% of their mean size (0.20 eV without RPBE)", "signs": "agree"}, "clean": {"rev-vdW-DF2": 0.29, "r²SCAN+rVV10": 0.11, "optB88-vdW": 0.27, "RPBE": 1.21}}, "top_above_the_products_eV": {"covered": {"rev-vdW-DF2": 0.75, "r²SCAN+rVV10": 0.85, "optB88-vdW": 0.71, "RPBE": 0.61, "range": "0.24 eV, 33% of their mean size (0.14 eV without RPBE)"}, "clean": {"rev-vdW-DF2": 0.84, "r²SCAN+rVV10": 0.92, "optB88-vdW": 0.81, "RPBE": 0.82}}, "reaction_energy_eV": {"covered": {"rev-vdW-DF2": 0.57, "r²SCAN+rVV10": 0.5, "optB88-vdW": 0.63, "RPBE": 1.0, "range": "0.50 eV, 74% of their mean size (0.13 eV without RPBE)", "signs": "agree"}}, "rise_of_the_top_from_the_clean_face_eV": {"rev-vdW-DF2": 0.04, "r²SCAN+rVV10": 0.02, "optB88-vdW": 0.01, "RPBE": 0.19, "range": "0.18 eV, of values near zero (0.03 eV without RPBE)", "signs": "too near zero to tell"}, "rates": {"about": "By transition-state theory, at kT/h over the highest in free energy of the top and the two sides, with no tunnelling, diffusion or count of equivalent paths. Where two fragments meet, a constant is per site, and is to be multiplied by both coverages. The adsorbate's atoms vibrate harmonically on a rigid slab, with imaginary modes and those under 50 cm⁻¹ raised to that, which understates the entropy of what is loosely bound. They leave out the layer's own vibrations and the entropy of its arrangements.", "°C": [200, 300, 400], "forward": {"rev-vdW-DF2_zero_point_change_to_the_top_eV": -0.07, "rev-vdW-DF2_prefactor_over_the_top_at_300_°C_per_s": "2.3e+11", "log10_rate_constant_per_s": {"rev-vdW-DF2": [-2.0, 0.4, 2.0], "r²SCAN+rVV10": [-2.2, 0.1, 1.8], "optB88-vdW": [-2.1, 0.2, 1.9], "RPBE": [-5.0, -2.1, -0.1], "range": [3.0, 2.5, 2.1], "range_without_RPBE": [0.2, 0.3, 0.2]}}, "backward": {"rev-vdW-DF2_zero_point_change_to_the_top_eV": 0.0, "rev-vdW-DF2_prefactor_over_the_top_at_300_°C_per_s": "1.4e+13", "log10_rate_constant_per_s": {"rev-vdW-DF2": [5.1, 6.5, 7.5], "r²SCAN+rVV10": [4.0, 5.6, 6.8], "optB88-vdW": [5.6, 6.9, 7.9], "RPBE": [6.6, 7.8, 8.6], "range": [2.6, 2.2, 1.8], "range_without_RPBE": [1.6, 1.3, 1.1]}}, "from_the_gas": {"about": "Of an ideal gas that is trapped at every collision, and then either leaves or takes this step, on 15 sites a nm². It assumes a free way to where the path begins, which may be a ready hole in the layer, so the real chance may be orders of magnitude lower.", "collisions_per_site_and_s_at_10_Pa": [12000.0, 11000.0, 10000.0], "log10_chance_per_collision_if_the_way_in_is_free": {"rev-vdW-DF2": [-8.4, -7.7, -7.1], "r²SCAN+rVV10": [-6.2, -5.9, -5.6], "optB88-vdW": [-7.8, -7.2, -6.7], "RPBE": [-19.7, -17.0, -15.1], "range": [13.5, 11.1, 9.5], "range_without_RPBE": [2.2, 1.8, 1.5]}}}, "in_rev-vdW-DF2": {"apart": {"HCOOH*": "O to 1 Rh", "CHOH*": "C to 2 Rh; O to 1 Rh", "O*": "O to 3 Rh"}, "along_the_path": {"before": {"eV_against_the_top_on_the_structures_mesh": -1.26, "parting_O1–C2_Å": 1.24, "bonded": "O to 1 Rh"}, "top": {"eV_against_the_top_on_the_structures_mesh": 0.0, "parting_O1–C2_Å": 2.03, "bonded": "O to 2 Rh; C to 1 Rh"}, "after": {"eV_against_the_top_on_the_structures_mesh": -0.66, "parting_O1–C2_Å": 3.23, "bonded": "O to 3 Rh; C to 1 Rh"}}, "at_the_top": {"bonds_to_the_slab_Å": {"O1–Rh(s)": [1.96, 2.01], "C2–Rh(s)": [1.98]}, "own_bonds_Å": {"C2–H3": 1.1, "C2–O4": 1.3, "O4–H5": 0.99}, "bader_charge_e": -0.38, "bader_charges_e": {"O1": -0.69, "C2": 0.68, "H3": 0.12, "O4": -1.08, "H5": 0.59}, "work_function_eV": {"the_layer_alone": 6.9, "with_it": 6.71}, "wavenumbers_cm-1": "347i 107 135 248 288 376 502 512 602 953 1116 1296 1328 3004 3412", "to_the_nearest_spectators_Å": ["H5–O(l) 2.18", "H3–O(l) 2.82", "O1–C(l) 3.07"], "structure_Å": "O1 0.00 0.00 1.42; C2 -0.01 1.97 1.92; H3 -0.99 1.83 2.39; O4 0.91 2.14 2.83; H5 1.80 2.35 2.47; Rh(s) -1.21 0.07 -0.11; Rh(s) 1.40 0.07 -0.01; Rh(s) 0.10 2.42 -0.01; O(l) 3.88 3.01 2.52; O(l) -3.80 1.69 2.56; C(l) 2.96 -0.81 1.41"}}, "run_times": ["a search for a fragment's layers with the learned potential PET-MAD (104 atoms): 1,546 s on 16 vCPUs (AMD EPYC).", "anneals by molecular dynamics, and relaxations with a learned potential, and not DFT (76 atoms): 81 s on one shared H100.", "relaxations with a learned potential, and not DFT (76 atoms): 2 s on one shared H100.", "rev-vdW-DF2 relaxation of a slab in our DFT code, 4 runs (76 atoms): 43 to 188 s each on 16 vCPUs (AMD EPYC).", "rev-vdW-DF2 single point on a slab in our DFT code, with a search for lower electronic states, 3 runs (76 to 81 atoms): 25 to 555 s each on 16 vCPUs (AMD EPYC, Intel Xeon).", "a search for a fragment's poses with the learned potential PET-MAD (69 atoms): 564 s on 16 vCPUs (AMD EPYC).", "a search for a step's saddles with the learned potential PET-MAD, 2 runs (69 to 81 atoms): 358 to 1,417 s each on 16 vCPUs (AMD EPYC, Intel Xeon).", "a search for a fragment's poses among spectators with the learned potential PET-MAD (81 atoms): 527 s on 16 vCPUs (Intel Xeon).", "rev-vdW-DF2 search for a saddle and its ends in our DFT code, with the learned potential PET-MAD choosing the steps (81 atoms): 1,004 s on 16 vCPUs (AMD EPYC).", "r²SCAN+rVV10 single point on a slab in our DFT code, with a search for lower electronic states, 2 runs (76 to 81 atoms): 157 to 225 s each on 16 vCPUs (AMD EPYC, Intel Xeon).", "optB88-vdW single point on a slab in our DFT code, with a search for lower electronic states, 2 runs (76 to 81 atoms): 47 to 268 s each on 16 vCPUs (AMD EPYC).", "RPBE single point on a slab in our DFT code, with a search for lower electronic states, 2 runs (76 to 81 atoms): 51 to 70 s each on 16 vCPUs (AMD EPYC, Intel Xeon).", "rev-vdW-DF2 force constants of an adsorbate by finite differences in our DFT code (81 atoms): 1,063 s on 16 vCPUs (Intel Xeon)."]}